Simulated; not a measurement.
{"property": "binding of a point defect to a dislocation", "host": "AlAs", "host_structure": "zinc-blende", "dislocation": "30° Shockley partial", "burgers_vector": "1/6⟨112⟩, 2.32 Å long", "line": "⟨110⟩", "glide_plane": "{111}", "core": "As core", "form": "glide set, with its core atoms paired along the line", "defect": "interstitial H", "series": ["Interstitials at the 30° Shockley partial (As core) in AlAs, by defect", "Interstitial H at the dislocations of AlAs, by dislocation"], "definition": "The defect's energy in the perfect crystal less that at its best place found at the core, each over the same cell without it, so that a positive value means attraction. The defect is defined by the atoms added and removed, and may take any shape. The main value has the Fermi level at the middle of each method's own gap, and on each side the charge that HSE06 makes stable there, among those found. The cores' own bands keep their filling.", "cell": "A periodic cell of 576 atoms, 16.1 Å long along the line, has two straight dislocations of opposite sign, joined by a ribbon of intrinsic stacking fault. Each lies 19 Å from the nearest other, and the cell was strained to cancel its mean stress, except along the line. The two cores are chemically unlike, and can carry opposite charges, which shifts each one's electrostatic potential. One dislocation takes the defect.", "method": "Plane-wave PAW DFT in our DFT code, at 0 K, with no vibrations or spin–orbit coupling. Every run has a cutoff of 330 eV (the middle of its fade, and below the program's default for many elements), with our DFT code's larger frozen core for As, and Gaussian smearing of 0.01 eV. r²SCAN relaxed the structures, at its own lattice. The values in HSE06 and a dielectric-dependent r²SCAN hybrid (12.1% exact exchange, which is 1/ε∞ in r²SCAN) are single points on those. Each supercell's energy follows our DFT code's search for lower electronic states, magnetic ones included. The reference is a perfect supercell of 576 atoms with the same length along the line. Forces are under 0.02 eV/Å, at the k-point (¼, ¼, ¼). Charged cells have Kumagai and Oba's correction, with r²SCAN's static permittivity (a mean of 10.3), and the two cells are aligned by the potential at the atoms farthest from the cores. A charge counts only where our own test finds its carriers bound to the defect, and not spread through the cell or along a core. A carrier that only a hybrid's own relaxation would trap is missed.", "search": "At the core the learned potential PET-MAD made 96 relaxations, from unlike hollows and other places and from random leaps. At each charge of the main search another learned potential relaxed 76 starts. DFT relaxed 18 structures: the lowest of those, and at other charges its own lowest and some with a bond opened. The perfect crystal was searched likewise, with 11 in DFT.", "known_errors": "This kind of calculation missed its small check against measurements. In Si, r²SCAN binds neutral O 44% and neutral B 90% more strongly than measured, and neutral Au 53% more weakly, though measurements average over sites. A weaker check of sites, mostly against images of nitride alloys, passed with 9 of 10: in eight cases in GaN, AlN and diamond (four from one experiment) r²SCAN puts the solute on the observed side of the core, as its size alone would, and in GaN it picks the dislocation that gathers more Al, but not the one that gathers more Mg. Binding energies in other hosts, and the charge levels, are unchecked. In 15 repeats, a cell with 1.8 times the atoms changed r²SCAN's binding by 0.025 eV (3%) on average, and by up to 0.08 eV (20%) for a charged dopant in GaAs. In 5, a longer line changed it by 0.016 eV (1%) on average. In 29 random cases, two searches from different seeds, one twice as wide and neither with exchanges of atoms, gave main values within 0.05 eV in 25. For a vacancy and an interstitial in SiC they differed by 0.6 and 0.7 eV (19 and 66%). In 6 cases the energy at some charge differed by over 0.1 eV, so the other charges and the levels are less sure. On 67 bindings in 14 semiconductors, r²SCAN in VASP differed by 0.024 eV (2%) on average, and at most by 0.18 eV (43%), for Cu in InP. That leaves out five in which VASP ended in another spin state, and those in which it gave no value. In 58 tests of r²SCAN, PBEsol and RPBE on small cells, these settings gave forces within 0.5% of those at 600 eV with the default cores.", "doubts": ["A charged defect's binding here includes the electrostatic potential of a charged line, which depends on the distance to the other core, and in a real crystal on its screening."], "charge": {"at_the_core": -1, "in_the_perfect_crystal": -1}, "binding_energy_eV": {"r²SCAN": 1.45, "HSE06": 1.37, "dielectric-dependent r²SCAN hybrid": 1.5}, "agreement": "All find attraction. They span 0.13 eV, or 9% of their mean size.", "by_charge": {"+3": {"r²SCAN at the core": "changes the other dislocation's bonds, probably by passing carriers to it", "r²SCAN in the perfect crystal": "not calculated"}, "+1": {"r²SCAN at the core": "1 As at 1.55 Å, 0.0 μB", "r²SCAN in the perfect crystal": "1 As + 1 Al at 1.54–1.83 Å, 0.0 μB", "binding_eV": {"r²SCAN": 0.14, "HSE06": 0.14}}, "0": {"r²SCAN at the core": "1 As at 1.56 Å, 1.0 μB, and metastable, as freeing carriers to a band gains 0.69 eV", "r²SCAN in the perfect crystal": "2 Al + 1 As at 1.99–2.22 Å, 1.0 μB"}, "−1": {"r²SCAN at the core": "1 As at 1.52 Å, 0.0 μB", "r²SCAN in the perfect crystal": "2 Al at 1.85–1.86 Å, 0.0 μB", "binding_eV": {"r²SCAN": 1.45, "HSE06": 1.37}}, "−2": {"r²SCAN at the core": "1 As at 1.52 Å, 1.0 μB, but not stable while the clean core is neutral, so the core itself may hold these carriers", "r²SCAN in the perfect crystal": "not calculated"}, "−3": {"r²SCAN at the core": "1 As at 1.53 Å, 0.0 μB, but not stable while the clean core is neutral, so the core itself may hold these carriers", "r²SCAN in the perfect crystal": "leaves electrons in a band"}}, "charge_levels": {"about": "Transitions between the charges that count, in eV above the perfect crystal's valence edge, so with no shallow, hydrogen-like ones. HSE06 has only the charges that r²SCAN makes stable in or near its gap, at the core or in the crystal. The core's are given only within the window in which the clean core stays neutral, as judged by the clean array's bands and by opening a bond to trap two carriers.", "r²SCAN": {"crystal's_gap": 1.81, "in_the_perfect_crystal": {"+1/−1": 0.81}, "window": [0.69, 1.05], "at_the_core": "none found", "binding_eV_with_the_Fermi_level_at_the_window's_ends": [1.21, 1.45]}, "HSE06": {"crystal's_gap": 2.09, "in_the_perfect_crystal": {"+1/−1": 1.04}, "window": [0.68, 1.34], "at_the_core": "none found", "binding_eV_with_the_Fermi_level_at_the_window's_ends": [0.65, 1.37]}}, "structures_in_r²SCAN": {"about": "Of the main states. Atoms are given in Å from the guest, with z along the line, and at the core y normal to {111}. The crystal's nearest neighbours are 2.46 Å apart. An interstitial's clean site is the six nearest atoms of the clean cell. A Löwdin charge depends on its basis, and suits only a comparison of the two places.", "clean_core": {"period_ang": 8.03, "in_8.03_ang_of_line": {"rings_of_3_4_5_or_7_atoms": {"5": 3}, "atoms_without_their_four_usual_neighbours": {"As bonded to 3 Al and 1 As": 2}}, "shortest_and_longest_bonds_ang": {"Al–As": [2.41, 2.55], "As–As": [2.53, 2.53]}, "least_and_greatest_bond_angle_deg": [91, 125]}, "at_the_core": {"ang_from_the_core's_middle": 1.0, "side": "the extra half-plane's (compressed)", "clean_site's_Voronoi_volume_percent_over_the_crystal's": 2.9, "electron's_potential_energy_at_the_clean_site_over_the_far_atoms'_eV": -0.43, "nearest_atoms": "1 As at 1.52 Å", "host_atoms_that_moved_over_0.3_bonds": 1, "Lowdin_charge_e": 0.04, "moment_added_to_the_cell_muB": 0.0, "charge_correction_eV": 0.07, "atoms": ["H 0.00 0.00 0.00", "As 0.28 -0.04 1.49", "Al -1.77 0.93 -1.93", "Al 2.48 0.97 1.34", "As -3.00 0.15 0.09", "Al -1.86 0.99 2.15", "Al 0.27 -2.47 1.71", "As 0.18 -0.01 -3.01", "Al 0.26 -2.33 -2.38", "As 1.39 -3.18 -0.36", "As 3.56 0.13 -0.69", "Al 2.35 0.92 -2.73", "Al -3.14 -2.32 -0.05", "As -1.47 3.37 -1.47", "As 2.14 3.38 0.91", "As -2.04 -3.20 1.93", "As -2.03 -3.18 -2.09", "Al 3.68 -2.33 -0.50", "Al 0.90 4.15 -1.18"]}, "in_the_perfect_crystal": {"nearest_atoms": "2 Al at 1.85–1.86 Å", "host_atoms_that_moved_over_0.3_bonds": 0, "Lowdin_charge_e": -0.24, "moment_added_to_the_cell_muB": 0.0, "charge_correction_eV": 0.07, "atoms": ["H 0.00 0.00 0.00", "Al 0.85 -0.78 -1.45", "Al -0.08 1.85 0.15", "Al -2.43 -0.98 0.20", "Al 1.06 -0.98 2.23", "As 1.13 1.59 -1.95", "As -1.34 -1.84 -1.82", "As -2.51 1.47 0.20", "As 1.09 1.46 2.27", "As 2.25 -1.83 0.26", "As -1.27 -1.81 2.22"]}}, "run_times": ["r²SCAN relaxation of the host alone in the dipole's cell, with a search for lower electronic states, in our DFT code (576 atoms): 28 s on one H100.", "a search of a defect's sites and shapes, with the learned potential PET-MAD, 2 runs (576 atoms): 370 to 423 s each on 16 vCPUs (AMD EPYC, Intel Xeon).", "r²SCAN relaxation of the defect in the dipole's cell, with a search for lower electronic states, in our DFT code, 18 runs (577 atoms): 29 to 142 s each on one H100.", "relaxations with a learned potential, and not DFT, 11 runs (577 atoms): 13 to 31 s each on one shared H100.", "r²SCAN relaxation of the host after the guest has left, in the dipole's cell, with a search for lower electronic states, in our DFT code, 3 runs (576 atoms): 49 to 52 s each on one H100.", "HSE06 single point of the defect in the dipole's cell, with a search for lower electronic states, in our DFT code, 3 runs (577 atoms): 50 s each on one H100.", "HSE06 single point of the host alone in the dipole's cell, with a search for lower electronic states, in our DFT code (576 atoms): 48 s on one H100.", "r²SCAN relaxation of carriers that the clean core traps, in the dipole's cell, with a search for lower electronic states, in our DFT code, 2 runs (576 atoms): 32 to 42 s each on one H100.", "HSE06 single point of carriers that the clean core traps, in the dipole's cell, with a search for lower electronic states, in our DFT code (576 atoms): 60 s on one H100.", "dielectric-dependent r²SCAN hybrid single point of the defect in the dipole's cell, with a search for lower electronic states, in our DFT code (577 atoms): 70 s on one H100.", "dielectric-dependent r²SCAN hybrid single point of the host alone in the dipole's cell, with a search for lower electronic states, in our DFT code (576 atoms): 67 s on one H100.", "r²SCAN relaxation of the host alone in the perfect supercell, with a search for lower electronic states, in our DFT code (576 atoms): 24 s on one H100.", "r²SCAN relaxation of the defect in the perfect supercell, with a search for lower electronic states, in our DFT code, 11 runs (577 atoms): 30 to 60 s each on one H100.", "HSE06 single point of the defect in the perfect supercell, with a search for lower electronic states, in our DFT code, 2 runs (577 atoms): 48 s each on one H100.", "HSE06 single point of the host alone in the perfect supercell, with a search for lower electronic states, in our DFT code (576 atoms): 50 s on one H100.", "dielectric-dependent r²SCAN hybrid single point of the defect in the perfect supercell, with a search for lower electronic states, in our DFT code (577 atoms): 71 s on one H100.", "dielectric-dependent r²SCAN hybrid single point of the host alone in the perfect supercell, with a search for lower electronic states, in our DFT code (576 atoms): 72 s on one H100."]}